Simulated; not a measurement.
{"material": "amorphous Si₄O₅N₂", "defect": "Cl in place of O", "method": "These results are calculated by density functional theory, in the hybrid HSE06 unless a key names another functional. The film is modelled by 6 periodic cells, with no surface, which were chosen from 32 for a low energy, a wide gap and few dangling bonds. First learned NEP potentials quenched them from the melt at about 4 K/ps and a chosen density, with springs against gas molecules, and the learned PET-MAD-S 1.6 annealed those. r²SCAN then aged each by keeping whichever of over 100 local disturbances lowered it, and r²SCAN+rVV10 relaxed it to zero stress. Plain r²SCAN then relaxed its atoms once more. Each site is a random O atom of a cell. The film only relaxes about the defect, and isn't melted or annealed with it, so an impurity that was there during growth may be bonded otherwise. Our plane-wave PAW DFT code relaxed each charge at fixed volume and spin, first in r²SCAN (500 eV) from distorted starts and from the neighbouring charges' structures, and then in HSE06 (450 eV) from the best of those, at the k-point (¼, ¼, ¼), with Γ too for the band edges. Spin–orbit coupling and zero-point motion are left out. Charged cells have Kumagai and Oba's correction, and vertical levels that of Gake et al., both in our own code, with the film's dielectric constants from perturbation theory in r²SCAN, at Γ in one to three of its cells.", "known_error": "In our tests, mostly on vacancies, H and main-group guests in oxides and nitrides, a site's thermodynamic level in HSE06 moved by 0.05 eV in VASP at the same structures (root mean square), by 0.2 in a cell four times as large, and by 0.2 with 60% more starts, which moved a mean of six sites by 0.1. Most hardly moved, and a few by 1 eV or more. Those starts moved HSE06's vertical levels by 0.4 eV, and formation energies in both HSE06 and r²SCAN by 0.2, apart from two sites in Si₃N₄. Where we compared them, HSE06's gaps of such cells lay from about 1.5 eV under measured ones (SiO₂ and AlN) to about 1 over (Nb₂O₅), so whether a level near an edge is in a real film's gap isn't settled.", "check_against_measurements": "We found no measured level of an identified defect in an amorphous nitride. In HSE06, eleven vertical levels in amorphous oxides were 0.9 eV from measured absorption, photoemission and detrapping energies (root mean square), which misses our bar of 0.6, though an absorption also has the attraction that these leave out. The error in a change was 1.2 eV, against 2.1 for predicting none. HSE06's thermodynamic levels in two silicate glasses failed against redox potentials in melts: under 80% of pairs were in order, and changes were worse than predicting none. A melt compensates each charge and these cells don't, and the errors follow the defect's charge, by about 1 eV for each unit.", "warnings": ["Some of these results are doubtful; see the notes after them."], "definitions": "A level is the Fermi level at which two relaxed charges are equal in energy, whatever barrier lies between them. A vertical level keeps the atoms of its first charge, and has no attraction between electron and hole. Each method's edges are its own highest filled and lowest empty levels of the same cell with nothing added. They can be tail states, and they and the film's own traps can lie on the miscoordinated atoms that a fast quench leaves. U is the level at which a charge gains an electron less that at which it loses one. It is given only at sites where every carrier is on or beside the defect, so its mean needn't be the difference of the mean levels. A carrier counts as spread if under about half of it lies in a sphere of 15 atoms' volume. So small a cell can't hold a shallow, hydrogen-like state. A state with no unpaired electron is spin-restricted. Each method has its own state of each charge, which is the lowest that it found, except that one with a spread carrier has to be 0.7 eV lower to count, and one with a carrier trapped elsewhere 0.5 eV. Charges that weren't tried can be lower, as the film itself can trap further carriers. A bond is any contact within 0.45 Å of the covalent radii's sum that no third atom bridges at over 80°. Formation energies have the Fermi level at the method's own valence edge, and exchange atoms with Cl₂ molecules and O₂ molecules. They leave out what the glass itself gained, where undoing the defect shows a gain. An atom's spin or share is that in its Voronoi cell.", "charges_tried": ["+1", "0", "−1"], "site": "6 of 6", "place_angstrom": [8.24, 10.43, 1.23], "bonds_of_the_O_that_was_there_in_r2scan": "Si at 1.60, Si at 1.62 Å", "the_host_cells_atoms_by_number_of_bonds_in_r2scan": {"N": {"2": 1, "3": 19}, "O": {"2": 50}, "Si": {"3": 1, "4": 39}}, "structure_before_relaxing_made_from_the_r2scan_host": {"lattice_angstrom": [[11.639, 0.125, -0.219], [0.125, 11.409, -0.137], [-0.219, -0.137, 11.221]], "positions_angstrom": {"N1": [8.12, 10.41, 4.03], "N2": [9.36, 0.56, 6.52], "N3": [5.11, 6.68, 9.82], "N4": [4.92, 9.62, 1.82], "N5": [10.39, 4.58, 4.05], "N6": [7.69, 3.04, 0.42], "N7": [8.94, 5.2, 1.93], "N8": [-0.1, 7.8, 9.24], "N9": [3.77, 2.01, 8.81], "N10": [6.03, 2.82, 7.15], "N11": [2.62, 10.43, 1.35], "N12": [6.72, 1.04, 2.52], "N13": [0.15, 7.5, 0.45], "N14": [10.82, 1.34, 8.37], "N15": [5.14, 2.8, 1.83], "N16": [5.77, 8.65, 4.25], "N17": [9.09, 8.79, 10.3], "N18": [6.52, 9.17, 8.76], "N19": [7.24, 10.09, 6.27], "N20": [10.32, 3.21, 6.05], "O21": [1.63, 0.79, 9.92], "O22": [9.0, 10.52, 8.47], "O23": [10.14, 2.74, 1.54], "O24": [1.78, 6.83, 2.58], "O25": [3.99, 0.15, 11.02], "O26": [11.39, 1.98, 3.76], "O27": [6.8, 8.66, 0.02], "O28": [10.94, 6.97, 2.81], "O29": [6.47, 1.94, 9.36], "O30": [1.51, 8.33, 7.02], "O31": [6.81, 4.61, 9.1], "O32": [7.72, 3.83, 5.15], "O33": [6.71, 7.11, 2.31], "O34": [9.65, 4.24, 10.77], "O35": [1.25, 3.5, 5.06], "O36": [3.26, 4.7, 9.05], "O37": [4.26, 7.05, 2.67], "O38": [3.21, 3.71, 6.64], "O39": [8.88, 7.87, 1.41], "O40": [0.13, 2.66, 10.81], "O41": [3.54, 6.96, 7.78], "O42": [3.2, 2.75, 0.05], "O43": [1.72, 5.82, 6.23], "O44": [9.09, 5.71, 6.29], "O45": [4.17, 9.08, 10.32], "O46": [1.31, 2.94, 8.44], "O47": [11.62, 4.85, 1.42], "O48": [5.34, 0.11, 7.84], "O49": [7.44, 6.06, 0.03], "O50": [4.67, 9.39, 6.62], "O51": [8.29, 7.85, 5.11], "O52": [3.16, 5.06, 4.18], "O53": [0.12, 10.09, -0.1], "O54": [5.31, 2.63, 4.48], "O55": [4.01, 0.62, 3.23], "O56": [0.45, 9.22, 2.4], "O57": [0.14, 0.42, 1.9], "O58": [3.25, 4.86, 1.61], "O59": [8.62, 7.87, 7.78], "O60": [3.39, 7.6, 5.29], "O61": [9.38, 0.69, 2.84], "O62": [10.71, 7.83, 6.32], "O63": [7.2, 1.27, 5.3], "O64": [5.22, 4.52, -0.13], "O65": [11.38, 10.12, 7.49], "O66": [0.38, 5.12, 10.25], "O67": [3.37, 9.87, 4.19], "O68": [2.34, 6.84, 10.17], "O69": [8.63, 2.96, 8.0], "Si70": [11.46, 4.39, -0.17], "Si71": [0.51, 1.89, 9.44], "Si72": [4.17, 3.78, 0.84], "Si73": [3.1, 5.95, 2.8], "Si74": [10.68, 1.49, 2.4], "Si75": [2.38, 4.53, 5.5], "Si76": [6.56, 2.73, 5.54], "Si77": [10.83, 8.68, 10.42], "Si78": [4.06, 10.2, 0.36], "Si79": [3.13, 1.33, 10.28], "Si80": [7.97, 6.51, 1.48], "Si81": [9.78, 2.12, 7.2], "Si82": [5.96, 10.03, 7.37], "Si83": [7.32, 9.12, 4.83], "Si84": [7.12, 3.17, 8.47], "Si85": [9.25, 4.4, 5.37], "Si86": [10.52, 5.41, 2.57], "Si87": [3.54, 6.28, 9.24], "Si88": [11.34, 3.29, 4.67], "Si89": [5.46, 8.11, 2.62], "Si90": [0.43, 7.6, 2.13], "Si91": [8.14, 11.36, 5.52], "Si92": [6.05, 5.34, 10.33], "Si93": [9.06, 3.79, 0.85], "Si94": [4.32, 8.9, 5.12], "Si95": [8.29, 9.09, 8.79], "Si96": [2.52, 7.18, 6.57], "Si97": [2.87, 3.36, 8.21], "Si98": [8.32, 9.03, 0.45], "Si99": [0.73, 6.69, 10.3], "Si100": [0.03, 8.41, 7.64], "Si101": [8.13, 11.3, 2.59], "Si102": [9.18, 7.32, 6.36], "Si103": [0.88, 10.41, 1.33], "Si104": [5.59, 8.34, 9.97], "Si105": [10.26, 11.23, 7.73], "Si106": [6.69, 2.3, 1.39], "Si107": [5.2, 1.7, 3.16], "Si108": [5.31, 1.65, 8.22], "Si109": [3.7, 10.49, 2.74], "Cl110": [8.24, 10.43, 1.23]}}, "gap_in_hse06_ev": 5.7, "gap_in_r2scan_ev": 4.69, "levels": [{"charges": "+1/0", "above_valence_edge_in_hse06_ev": 2.77, "below_conduction_edge_in_hse06_ev": 2.93, "above_valence_edge_in_r2scan_ev": 2.0, "notes_on_hse06": ["Here a carrier lies mainly on the film's atoms beyond the defect's first neighbours at charge 0, in a trap that the film has anyway or that the defect made."]}, {"charges": "0/−1", "above_valence_edge_in_hse06_ev": 1.99, "below_conduction_edge_in_hse06_ev": 3.71, "above_valence_edge_in_r2scan_ev": 1.52, "notes_on_hse06": ["Here a carrier lies mainly on the film's atoms beyond the defect's first neighbours at charge 0 and −1, in a trap that the film has anyway or that the defect made."]}, {"charges": "+1/−1", "above_valence_edge_in_hse06_ev": 2.38, "below_conduction_edge_in_hse06_ev": 3.32, "above_valence_edge_in_r2scan_ev": 1.76, "notes_on_hse06": ["Here a carrier lies mainly on the film's atoms beyond the defect's first neighbours at charge −1, in a trap that the film has anyway or that the defect made."]}], "states_in_hse06": [{"charge": "+1", "unpaired_electrons": 0, "lowest_of_the_charges_tried_at_fermi_levels": "below 2.38 eV", "formation_energy_in_hse06_ev": 2.04, "formation_energy_in_r2scan_ev": 2.65, "correction_included_in_hse06_ev": 0.42, "bonds_of_the_added_Cl": "Si at 2.13, Si at 2.23 Å", "other_minima": [{"uncorrected_energy_over_this_in_hse06_ev": 0.1, "unpaired_electrons": 0}], "unpaired_electrons_tried_in_either_method": [0], "starts": {"HSE06": 2, "r²SCAN": 9}, "largest_force_ev_per_angstrom": 0.016, "relaxed_positions_of_atoms_that_moved_over_0.15_angstrom": {"N17": [9.12, 8.6, 10.17], "O26": [11.55, 2.03, 3.69], "O57": [-0.04, 0.33, 1.91], "O61": [9.34, 0.95, 3.13], "Si98": [8.35, 8.83, 0.27], "Si101": [8.09, 11.59, 2.86], "Cl110": [8.56, 10.89, 0.79]}}, {"charge": "0", "unpaired_electrons": 1, "carriers": "some trapped elsewhere in the film", "formation_energy_in_hse06_ev": 4.81, "formation_energy_in_r2scan_ev": 4.65, "bonds_of_the_added_Cl": "Si at 2.04 Å", "shortest_new_or_shortened_unbridged_contacts_between_the_films_cations": ["Si80–Si98 at 2.25 Å"], "atoms_with_most_spin": [{"atom": "N6", "spin": 0.81, "from_the_added_atom_angstrom": 2.9, "bonds": "Si at 1.67, Si at 1.67 Å"}], "trapped_pairs": [{"what": "a pair of electrons", "mainly_on": [{"atom": "Si80", "share": 0.18, "from_the_added_atom_angstrom": 5.5, "bonds": "O at 1.61, O at 1.65, N at 1.71, Si at 2.25 Å"}, {"atom": "Si98", "share": 0.18, "from_the_added_atom_angstrom": 3.4, "bonds": "O at 1.60, O at 1.64, N at 1.71, Si at 2.25 Å"}, {"atom": "N17", "share": 0.13, "from_the_added_atom_angstrom": 3.4, "bonds": "Si at 1.71, Si at 1.74, Si at 1.76 Å"}, {"atom": "N7", "share": 0.1, "from_the_added_atom_angstrom": 5.7, "bonds": "Si at 1.71, Si at 1.72, Si at 1.74 Å"}]}], "other_minima": [{"uncorrected_energy_over_this_in_hse06_ev": 1.26, "unpaired_electrons": 1, "carriers": "on or beside the defect"}, {"uncorrected_energy_over_this_in_hse06_ev": 2.51, "unpaired_electrons": 1}], "unpaired_electrons_tried_in_either_method": [1], "starts": {"HSE06": 4, "r²SCAN": 16}, "largest_force_ev_per_angstrom": 0.028, "relaxed_positions_of_atoms_that_moved_over_0.15_angstrom": {"N1": [8.24, 10.4, 4.19], "N6": [7.68, 3.06, 0.58], "N10": [5.99, 2.91, 7.03], "N12": [6.87, 0.84, 2.53], "N15": [5.32, 2.48, 1.56], "O22": [9.11, 10.38, 8.52], "O24": [1.9, 6.71, 2.44], "O26": [11.22, 1.89, 3.82], "O29": [6.38, 2.24, 9.3], "O31": [6.86, 4.79, 8.99], "O33": [6.88, 7.23, 2.44], "O35": [1.25, 3.48, 4.9], "O39": [8.27, 9.78, 1.65], "O48": [5.47, 0.19, 7.92], "O49": [7.23, 5.81, 0.2], "O54": [5.48, 2.71, 4.26], "O56": [0.61, 9.19, 2.42], "O57": [0.31, 0.48, 1.96], "O58": [3.54, 4.72, 1.64], "O59": [8.57, 7.77, 7.9], "O61": [9.51, 0.38, 2.52], "O62": [10.62, 7.95, 6.39], "O64": [5.2, 4.34, -0.36], "Si72": [4.31, 3.6, 0.75], "Si73": [3.25, 5.88, 2.74], "Si84": [7.08, 3.35, 8.33], "Si98": [8.31, 8.62, 0.56], "Si101": [8.23, 11.06, 2.64], "Si106": [6.79, 1.74, 1.05], "Si107": [5.41, 1.63, 3.05], "Cl110": [7.45, 11.74, -0.46]}}, {"charge": "−1", "unpaired_electrons": 0, "carriers": "some trapped elsewhere in the film", "lowest_of_the_charges_tried_at_fermi_levels": "above 2.38 eV", "formation_energy_in_hse06_ev": 6.8, "formation_energy_in_r2scan_ev": 6.17, "correction_included_in_hse06_ev": 0.46, "bonds_of_the_added_Cl": "Si at 2.08 Å", "shortest_new_or_shortened_unbridged_contacts_between_the_films_cations": ["Si80–Si98 at 2.26 Å"], "trapped_pairs": [{"what": "a pair of electrons", "mainly_on": [{"atom": "Si98", "share": 0.17, "from_the_added_atom_angstrom": 3.4, "bonds": "O at 1.60, O at 1.64, N at 1.72, Si at 2.26 Å"}, {"atom": "Si80", "share": 0.17, "from_the_added_atom_angstrom": 5.5, "bonds": "O at 1.61, O at 1.66, N at 1.70, Si at 2.26 Å"}, {"atom": "N7", "share": 0.12, "from_the_added_atom_angstrom": 5.9, "bonds": "Si at 1.69, Si at 1.70, Si at 1.80 Å"}, {"atom": "N17", "share": 0.1, "from_the_added_atom_angstrom": 3.5, "bonds": "Si at 1.72, Si at 1.74, Si at 1.75 Å"}]}], "other_minima": [{"uncorrected_energy_over_this_in_hse06_ev": 0.41, "unpaired_electrons": 0}], "unpaired_electrons_tried_in_either_method": [0, 2], "starts": {"HSE06": 2, "r²SCAN": 26}, "largest_force_ev_per_angstrom": 0.042, "relaxed_positions_of_atoms_that_moved_over_0.15_angstrom": {"N1": [8.23, 10.42, 4.17], "N10": [5.95, 2.9, 7.03], "N12": [6.88, 0.88, 2.54], "N15": [5.22, 2.42, 1.56], "O22": [9.1, 10.39, 8.52], "O24": [1.9, 6.74, 2.46], "O25": [3.83, 0.05, 10.89], "O26": [11.2, 1.87, 3.85], "O29": [6.35, 2.18, 9.28], "O31": [6.82, 4.75, 9.0], "O33": [6.88, 7.22, 2.43], "O35": [1.22, 3.48, 4.91], "O37": [4.4, 6.97, 2.66], "O39": [8.27, 9.79, 1.66], "O49": [7.24, 5.88, 0.16], "O54": [5.45, 2.69, 4.27], "O55": [4.18, 0.56, 3.32], "O57": [0.31, 0.48, 1.98], "O58": [3.49, 4.7, 1.65], "O59": [8.58, 7.78, 7.9], "O61": [9.51, 0.39, 2.49], "O62": [10.63, 7.95, 6.4], "O64": [5.17, 4.35, -0.32], "Si72": [4.27, 3.57, 0.77], "Si73": [3.24, 5.86, 2.74], "Si84": [7.04, 3.31, 8.34], "Si98": [8.31, 8.62, 0.57], "Si101": [8.22, 11.09, 2.62], "Si106": [6.79, 1.81, 1.04], "Si107": [5.39, 1.61, 3.04], "Cl110": [7.1, 11.61, -0.41]}}], "notes_on_the_results": {"warnings": ["HSE06 often shares a hole between two O in silica, as at five of our six sites of Al there, where spin resonance finds it on one."]}}